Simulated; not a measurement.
{"formula": "Sr2Pt7ZnP3", "space_group": "I-4m2", "property": "relaxed structure and formation energy", "method": {"name": "r²SCAN", "program": "our DFT code", "known_error": "On compounds other than oxides and halides in our tests, it missed measured formation enthalpies by 0.06 eV per atom and volumes by 1.6% on average. Its competing phases and elements may have used any of our builds. Put on one zero, their energies agreed within 0.13 meV per atom in nine of ten, but about one magnetic run in fifty ended in another state."}, "notes": ["A learned potential took the relaxation's first steps, and DFT finished it. No distortion of lower symmetry was looked for, except any that an order of spins or orbitals brings, so the crystal may be unstable against one.", "The values with spin–orbit coupling rest on a further run, with no atom moved. All the others leave it out. In our tests on six compounds, our DFT code and VASP differed by 0.01 eV per atom on average in the coupling's effect on the formation energy.", "The hull is built from a list of measured and predicted phases of these elements, in the same method. Most of those were relaxed by a learned potential and then loosely by DFT, which in a few left the potential's cell as it was.", "In our tests the cohesive energies of 22 transition metals missed by 0.4 eV per atom on average, and a compound carries its elements' errors in proportion.", "The states at the Fermi level are averaged over about 0.1 eV.", "A label such as Pt1 counts that element's sites, in the structure's order.", "Our list of phases has no other structure of this formula, so none was compared."], "values": {"formation_energy_eV_per_atom": -0.888, "energy_above_hull_meV_per_atom": 8, "cohesive_energy_eV_per_atom": 5.12, "band_gap_eV": 0.0, "states_at_fermi_level_per_eV_per_atom": 0.41, "unenhanced_sommerfeld_coefficient_mJ_per_K2_per_mol_of_atoms": 0.98, "density_g_per_cm3": 12.51, "volume_Å3_per_atom": 17.34, "magnetic_order": "none", "formation_energy_with_spin_orbit_eV_per_atom": -0.857, "band_gap_with_spin_orbit_eV": 0.0, "states_at_fermi_level_with_spin_orbit_per_eV_per_atom": 0.38, "dimensions_of_bonding": 3, "is_polar": false, "nearest_neighbours_Å": {"Pt–P": 2.35, "Pt–Pt": 2.79, "Pt–Zn": 2.79, "Sr–P": 3.09}, "neighbours": {"Sr": "6 P (2 at 3.09 and 4 at 3.14 Å) and 4 Pt at 3.11 Å [SrP₆ trigonal prism]", "Pt1": "8 Pt (4 at 2.79 and 4 at 2.81 Å) and 4 Zn at 2.89 Å", "Pt2": "3 P (1 at 2.35 and 2 at 2.36 Å) [PtP₃ trigonal plane]", "Pt3 and Pt4": "2 P at 2.41 to 2.43 Å (114 to 116° apart), 6 Pt at 2.79 to 2.89 Å and 2 Zn at 2.79 to 2.81 Å", "Zn": "12 Pt (4 at 2.79, 4 at 2.81 and 4 at 2.89 Å) [cuboctahedron]", "P1": "4 Pt at 2.36 Å and 4 Sr at 3.09 Å", "P2": "5 Pt (1 at 2.35, 2 at 2.41 and 2 at 2.43 Å) and 4 Sr at 3.14 Å"}, "lowest_mixture_of_other_formulas": [{"formula": "SrPt3P", "space_group": "P4/nmm", "share_of_atoms": 0.654, "formation_energy_eV_per_atom": -0.937, "structure_is_from": "our own calculations"}, {"formula": "SrPt4P6", "space_group": "C2/c", "share_of_atoms": 0.169, "formation_energy_eV_per_atom": -0.93, "structure_is_from": "the Materials Project"}, {"formula": "PtZn", "space_group": "P4/mmm", "share_of_atoms": 0.154, "formation_energy_eV_per_atom": -0.632, "structure_is_from": "the Materials Project"}, {"formula": "SrPtP", "space_group": "P2_13", "share_of_atoms": 0.023, "formation_energy_eV_per_atom": -1.261, "structure_is_by_analogy": true}], "energy_above_that_mixture_meV_per_atom": 8}, "structure": {"cell": {"a": 4.092, "c": 26.932}, "sites": [["Sr", "4e", 0, 0, 0.3358], ["Pt", "2a", 0, 0, 0], ["Pt", "4e", 0, 0, 0.2065], ["Pt", "4f", 0, 0.5, 0.0703], ["Pt", "4f", 0, 0.5, 0.5716], ["Zn", "2b", 0, 0, 0.5], ["P", "2c", 0, 0.5, 0.25], ["P", "4e", 0, 0, 0.1192]], "relaxed_in": "r²SCAN", "before_relaxation": {"source": "a calculated one, made by putting other elements into a structure from the Materials Project or the Crystallography Open Database and relaxing it with the learned potential PET-OMat", "space_group": "I-4m2", "cell": {"a": 4.128, "c": 27.066}, "sites": [["Sr", "4e", 0, 0, 0.3354], ["Pt", "2a", 0, 0, 0], ["Pt", "4e", 0, 0, 0.207], ["Pt", "4f", 0, 0.5, 0.0708], ["Pt", "4f", 0, 0.5, 0.5715], ["Zn", "2b", 0, 0, 0.5], ["P", "2c", 0, 0.5, 0.25], ["P", "4e", 0, 0, 0.1183]]}}, "notes_on_the_results": {"notes": ["Through its 6 P, Sr shares faces with 2 Sr, edges with 2 Sr and 9 Pt, and corners with 8 Sr (Sr–P–Sr 124 to 135°) and 10 Pt. Through its 3 P, Pt2 shares edges with 5 Sr, and corners with 2 Sr and 10 Pt (Pt–P–Pt 104 to 123°). Through their 2 P, Pt3 and Pt4 each share edges with 2 Sr, and corners with 4 Sr and 8 Pt (Pt–P–Pt 73 to 123°). That count leaves out Zn.", "The formation energy is relative to fcc Sr (ferromagnetic in r²SCAN, unlike the real metal; the moments lower that metal by about 8 meV per Sr atom), fcc Pt, hcp Zn and black P (measured enthalpies usually start from red P or else from white P, which lies higher).", "No lower state came from starting with parallel spins."]}, "run_times": {"relaxation_and_ground_state": ["The learned potential PET-MAD, first guess at the structure, which DFT may not use (13 atoms): 14 s on 4 vCPUs (AMD EPYC).", "Our DFT code, r²SCAN single point, 5 runs (13 atoms): from 15 s (49 k-points, spin-polarised) to 40 s (400 k-points) on 4 vCPUs (AMD EPYC), summing to 1.9 min.", "Our DFT code, r²SCAN relaxation (13 atoms, 243 k-points, 6 steps): 15 s on 16 vCPUs (AMD EPYC).", "Our DFT code, r²SCAN single point with band energies (13 atoms, 200 k-points, bands at 106 k-points): 16 s on 16 vCPUs (AMD EPYC).", "Our DFT code, r²SCAN single point with density of states (13 atoms, 147 k-points, 1,176-point k-mesh for the density of states): 17 s on 16 vCPUs (AMD EPYC).", "Our DFT code, r²SCAN+SOC single point with density of states (13 atoms, 147 k-points, 1,176-point k-mesh for the density of states): 45 s on 16 vCPUs (AMD EPYC).", "Together these used 33 vCPU-minutes."]}}